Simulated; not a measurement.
{"formula": "Ca5Mg2Al", "space_group": "Pbam", "property": "Bader charges", "method": {"name": "r²SCAN, with Bader's analysis of the density", "program": "our DFT code", "known_error": "In our tests on over 100 crystals, our DFT code's and VASP's mean charges of an element differed by 0.01 e in the median, and by about 0.3 e at most, in perchlorates, where our DFT code's match a calculation with all the electrons."}, "notes": ["Sites are numbered by element in the order of the structure's list, and are given only where an element's atoms differ by 0.05 e or more.", "A Bader charge is not an oxidation state: in a salt it's usually smaller, and in an alloy it also counts how the atoms share the space.", "Our own script averages the atoms' charges, and gives any maximum of the density on a bond between two like atoms of a non-metal or metalloid to those atoms.", "Electrons between the atoms, as in an electride, count as an atom's unless the density has a maximum there."], "values": {"mean_charges_e": {"Ca": 1.16, "Mg": -1.65, "Al": -2.52}, "charges_of_unlike_sites_e": {"Ca1": 1.2, "Ca2": 1.11, "Ca3": 1.2}, "mean_basin_volumes_Å3": {"Ca": 19.3, "Mg": 53.1, "Al": 58.2}}, "structure": {"cell": {"a": 7.052, "b": 13.596, "c": 5.448}, "sites": [["Ca", "2a", 0, 0, 0], ["Ca", "4g", 0.1172, 0.2752, 0], ["Ca", "4h", 0.1628, 0.6031, 0.5], ["Mg", "4h", 0.149, 0.8665, 0.5], ["Al", "2c", 0, 0.5, 0]], "relaxed_in": "r²SCAN", "starting_structure": "a calculated one from the Alexandria database"}, "ground_state": {"method": "r²SCAN", "program": "our DFT code", "energy_above_hull_meV_per_atom": 55, "magnetic_order": "none"}, "run_times": {"this_property": ["Our DFT code, r²SCAN single point with Bader charges (16 atoms, 180 k-points): 15 s on 16 vCPUs (AMD EPYC)."]}}